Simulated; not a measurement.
{"fragment": "Al(CH3CH(CH2)CH3)2(CH3)", "formula": "AlC9H21", "abbreviations": {"CH3CH(CH2)CH3": "isobutyl, C4H9"}, "face": "Al₃Ta(110)", "about": "Part of a network of reactions for the thermal atomic layer deposition of Al3Ta on itself. The slab was cut from the crystal at rev-vdW-DF2's lattice (a = 3.846, c = 8.550 Å), and is 8.1 Å thick, with its lowest 57% of atoms held and Al outermost. In rev-vdW-DF2 it had the lowest surface energy of 23 endings of 9 low-index faces that aren't polar, each in its smallest cell, at chemical potentials midway between those of the film's equilibria with its two neighbouring solids. In rev-vdW-DF2's tests of this slab with Cl, CO and an adatom, a finer k-mesh than the energies' moved an energy of adsorption by up to 0.01 eV (0.7%), a wider cell (where the site was the same) by 0.01 eV (0.6%), and more held layers by 0.04 eV (2.3%), where the percentages are of those energies' mean size.", "method": "Plane-wave PAW DFT. rev-vdW-DF2 made the structures and vibrations, from starts that learned potentials proposed, and r²SCAN+rVV10, optB88-vdW and RPBE are single points on those structures. optB88-vdW is close kin to rev-vdW-DF2, so their agreement shows little, and RPBE has no dispersion, so it binds large fragments too weakly. A star marks what is adsorbed. Each fragment is alone in its cell on a clean face, where a film that grows is crowded and rough. Energies are electronic, with no zero-point energy unless they say so. The slab is Al88Ta24, with its lowest 64 atoms held, in a cell of 1.86 nm² by 27.5 Å, with a dipole correction. Its k-mesh is 2×2 shifted for structures and 3×3 shifted for energies, which are extrapolated from a Gaussian smearing of 0.2 eV. Each energy had a search for lower electronic states. rev-vdW-DF2's also tested for a magnet, and the other methods have spin only where it found one. Free molecules and solids were relaxed in rev-vdW-DF2 too, in cells and meshes of their own, and each method has one cutoff for them and the slab. Atoms count as bonded within 1.22 times the sum of their covalent radii plus 0.1 Å, and hollows of different stacking aren't told apart. Wavenumbers are with the slab held still, so by the reduced mass the stretch of a bond to one of its atoms is too low, by up to about half where that atom is much the lighter.", "search": "The learned potential PET-MAD relaxed 112 starts, which were made by docking it at random sites. It then tried 96 changes to the lowest. Another learned potential relaxed 144 more starts. DFT relaxed 4 of the proposed structures.", "known_errors": ["Against 9 binding energies of H, O and small molecules on Ru, Rh and Ir, derived from measurements, the mean absolute error was 0.33 eV (29% of the mean size) in rev-vdW-DF2, 0.49 (43%) in r²SCAN+rVV10, 0.33 (29%) in optB88-vdW and 0.29 (25%) in RPBE. In rev-vdW-DF2, all of them were too strong. RPBE's error is mostly that of NH₃ and two alkanes, which it binds too weakly or not at all. In rev-vdW-DF2, 7 differences between them of over 0.2 eV (0.61 on average) were 25% off, and 100% had the right sign. So rev-vdW-DF2 missed our pass mark (0.2 eV and 25%, with differences under 50% off and 85% right in sign). Trends between faces are barely tested. No measured case had a halogen, a precursor or a large ligand, or was on Mo or a compound.", "In all 26 whole reactions that were checked against tabulated enthalpies (of metal halides, carbonyls and RuO₄), all four methods put the way from the gaseous precursor to the film too far uphill, by a mean 1.6 to 1.9 eV a molecule (47% to 57% of the mean size). Their spread doesn't show this error, and how it's shared among the steps is unknown.", "A random 75 early fragments were searched again, about three times as hard and from another seed. In rev-vdW-DF2 that found a state over 0.1 eV lower (3% of a mean formation energy) in 6 of them, by at most 0.8 eV. The larger ones among them had had about 50 to 65 starts on PET-MAD, where later ones have 112."], "first_starts_that_became_something_else_on_PET-MAD": {"Al(CH3CH(CH2)CH3)(CH3)* + CH3CH(CH2)CH3*": 25, "Al(CH3CH(CH2)CH3)2* + CH3*": 8}, "adsorption_energy_eV": {"reaction": "Al(CH3CH(CH2)CH3)2(CH3)(g) → Al(CH3CH(CH2)CH3)2(CH3)*", "rev-vdW-DF2": -1.51, "r²SCAN+rVV10": -1.67, "optB88-vdW": -1.52, "RPBE": 0.05, "range": "1.72 eV, 145% of their mean size (0.16 eV without RPBE)", "signs": "differ, but only by RPBE's"}, "formation_energy_eV": {"reaction": "Al(solid) + 9 CH4(g) → Al(CH3CH(CH2)CH3)2(CH3)* + 7.5 H2(g)", "rev-vdW-DF2": 4.37, "r²SCAN+rVV10": 4.92, "optB88-vdW": 4.16, "RPBE": 7.17, "range": "3.01 eV, 58% of their mean size (0.76 eV without RPBE)", "signs": "agree"}, "desorption": {"about": "Whole, by detailed balance with an ideal gas, assuming that every collision sticks with no barrier, on 15 sites a nm². It may react sooner. The adsorbate's atoms vibrate harmonically on a rigid slab, with imaginary modes and those under 50 cm⁻¹ raised to that, which understates the entropy of what is loosely bound.", "°C": [200, 300, 400], "rev-vdW-DF2_zero_point_change_on_adsorbing_eV": 0.01, "free_energy_of_adsorption_at_10_Pa_eV": {"rev-vdW-DF2": [0.04, 0.36, 0.67], "r²SCAN+rVV10": [-0.11, 0.21, 0.52], "optB88-vdW": [0.04, 0.35, 0.67]}, "log10_rate_constant_per_s": {"rev-vdW-DF2": [4.3, 6.9, 8.8], "r²SCAN+rVV10": [2.6, 5.6, 7.6], "optB88-vdW": [4.2, 6.9, 8.7], "range": [1.7, 1.3, 1.2]}, "unbound_at_this_structure_or_too_weakly_bound_for_a_rate_in": ["RPBE"]}, "in_rev-vdW-DF2": {"bonded": "Al to 2 Al and 1 Ta; C to 1 Al (×2)", "bonds_to_the_slab_Å": {"Al1–Al(s)": [2.62, 2.73], "Al1–Ta(s)": [2.76], "C15–Al(s)": [2.11], "C28–Al(s)": [2.24]}, "own_bonds_Å": {"Al1–C2": 2.0, "C2–C5": 1.53, "C5–C7": 1.53, "C5–C11": 1.53, "C15–C18": 1.55, "C18–C20": 1.53, "C18–C24": 1.53, "Al1–C28": 2.18}, "bader_charge_e": -1.04, "bader_charges_e": {"Al1": 1.35, "C2": -0.65, "C5": 0.08, "C7": 0.03, "C11": 0.02, "C15": -0.71, "C18": 0.07, "C20": 0.01, "C24": 0.02, "C28": -0.87}, "work_function_eV": {"clean": 4.01, "with_it": 3.77}, "d_band_centre_of_the_bonded_atoms_when_clean_eV": 0.47, "largest_move_of_a_slab_atom_Å": 0.23, "wavenumbers_cm-1": "34 47 51 61 78 83 90 106 120 149 154 172 186 218 225 240 243 259 269 286 311 357 378 385 390 400 430 504 541 598 609 641 645 789 807 888 895 923 936 937 944 988 994 1044 1048 1137 1145 1159 1163 1174 1194 1197 1269 1278 1307 1312 1342 1344 1360 1362 1369 1380 1387 1394 1427 1428 1434 1436 1445 1446 1450 1450 2633 2863 2869 2875 2904 2911 2913 2916 2920 2923 2928 2968 2972 2981 2984 2986 2989 2991 2992 2995 3000", "poses_and_their_eV_above_it_on_the_structures_mesh": [["Al to 2 Al and 1 Ta; C to 1 Al (×2)", 0.0], ["Al to 2 Al and 1 Ta; C to 1 Al (×2)", 0.02]], "structure_Å": "Al1 0.00 0.00 1.52; C2 -0.79 -0.95 3.10; H3 -0.48 -0.45 4.03; H4 -0.25 -1.93 3.10; C5 -2.30 -1.21 3.14; H6 -2.63 -1.56 2.12; C7 -2.67 -2.36 4.08; H8 -2.38 -2.12 5.12; H9 -2.14 -3.29 3.80; H10 -3.75 -2.56 4.07; C11 -3.09 0.05 3.47; H12 -2.80 0.44 4.46; H13 -4.17 -0.16 3.49; H14 -2.91 0.85 2.74; C15 -0.42 2.45 2.30; H16 -1.53 2.57 2.33; H17 -0.24 1.66 3.05; C18 0.23 3.73 2.86; H19 0.11 4.54 2.11; C20 1.73 3.56 3.10; H21 2.19 4.51 3.43; H22 2.25 3.23 2.18; H23 1.93 2.81 3.88; C24 -0.47 4.18 4.15; H25 -1.54 4.37 3.97; H26 -0.38 3.42 4.94; H27 -0.02 5.12 4.54; C28 2.03 0.16 2.30; H29 2.34 -0.89 2.47; H30 2.95 0.76 2.25; H31 1.56 0.52 3.23; Ta(s) -0.35 -0.20 -1.21; Al(s) -0.12 2.39 0.22; Al(s) 2.12 0.61 0.11"}, "run_times": ["a search for a fragment's poses with the learned potential PET-MAD (143 atoms): 1,521 s on 16 vCPUs (Intel Xeon).", "relaxations with a learned potential, and not DFT (143 atoms): 38 s on one shared H100.", "rev-vdW-DF2 relaxation of a slab, 5 runs (112 to 143 atoms): 74 to 689 s each on 16 vCPUs (AMD EPYC, Intel Xeon).", "rev-vdW-DF2 single point on a slab, with a search for lower electronic states, 3 runs (112 to 143 atoms): 42 to 577 s each on 16 vCPUs (AMD EPYC).", "r²SCAN+rVV10 single point on a slab, with a search for lower electronic states, 2 runs (112 to 143 atoms): 257 to 306 s each on 16 vCPUs (AMD EPYC).", "optB88-vdW single point on a slab, with a search for lower electronic states, 2 runs (112 to 143 atoms): 103 to 134 s each on 16 vCPUs (AMD EPYC).", "RPBE single point on a slab, with a search for lower electronic states, 2 runs (112 to 143 atoms): 89 to 119 s each on 16 vCPUs (AMD EPYC, Intel Xeon).", "rev-vdW-DF2 force constants of an adsorbate by finite differences in the DFT code, 6 runs (143 atoms): 815 to 2,329 s each on 16 vCPUs (AMD EPYC)."]}